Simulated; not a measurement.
{"formula": "Sr2AgCuSe2F2", "space_group": "P-4m2", "property": "Bader charges", "method": {"name": "r²SCAN, with Bader's analysis of the density", "program": "our DFT code", "known_error": "In our tests on over 100 crystals, our DFT code's and VASP's mean charges of an element differed by 0.01 e in the median, and by about 0.3 e at most, in perchlorates, where our DFT code's match a calculation with all the electrons."}, "notes": ["A Bader charge is not an oxidation state: in a salt it's usually smaller, and in an alloy it also counts how the atoms share the space.", "Our own script averages the atoms' charges, and gives any maximum of the density on a bond between two like atoms of a non-metal or metalloid to those atoms.", "The remaining notes are on the crystal's structure and ground state.", "r²SCAN puts Cu's and Ag's filled d levels too high, so such a compound's gap is typically 0.6 to 1.1 eV too narrow, and can close."], "values": {"mean_charges_e": {"Ag": 0.19, "Sr": 1.63, "Cu": 0.36, "Se": -1.04, "F": -0.87}, "mean_basin_volumes_Å3": {"Ag": 19.0, "Sr": 17.2, "Cu": 14.7, "Se": 28.8, "F": 14.0}}, "structure": {"cell": {"a": 4.11, "c": 9.107}, "sites": [["Ag", "1a", 0, 0, 0], ["Sr", "2g", 0, 0.5, 0.3463], ["Cu", "1b", 0.5, 0.5, 0], ["Se", "2g", 0, 0.5, 0.815], ["F", "1c", 0.5, 0.5, 0.5], ["F", "1d", 0, 0, 0.5]], "relaxed_in": "r²SCAN", "starting_structure": "a calculated one from the Open Quantum Materials Database"}, "ground_state": {"method": "r²SCAN", "program": "our DFT code", "energy_above_hull_meV_per_atom": 29, "magnetic_order": "none"}, "run_times": {"this_property": ["Our DFT code, r²SCAN single point with Bader charges (8 atoms, 256 k-points): 16 s on 4 vCPUs (AMD EPYC)."]}}